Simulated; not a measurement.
{"formula": "Na3La3PaS8", "space_group": "R-3m", "property": "magnetic ground state among collinear orders", "method": {"name": "r²SCAN+rVV10", "program": "dft", "known_error": "On compounds of Ce, Yb and the actinides in our tests, it told rightly whether a magnet has a net moment or is an antiferromagnet in 29 of 41, and gave moments to 30 of 43 that have no magnetic order. Its competing phases and elements may have used any of our builds. Put on one zero, their energies agreed within 0.13 meV per atom in nine of ten, but about one magnetic run in fifty ended in another state."}, "notes": ["The moments are spins alone, and a site's is that within a sphere whose radius is about 0.4 of its atom's shortest bond.", "The values with spin–orbit coupling rest on a further run, with no atom moved and the spins started along c. All the others leave it out.", "Few compounds of Pa have been made, so a missing competing phase is likelier than usual.", "A partly filled 5f shell has several states in r²SCAN, and a calculation can end in one that is up to 0.1 eV per atom above the lowest, with another gap and another ranking of the magnetic orders.", "The moments on protactinium are the spins alone, without the orbital moment, which opposes the spin and is usually as large or larger. The real moments on protactinium, and their order, may be quite different, or they may vanish.", "r²SCAN puts the filled 5f levels of protactinium too high and the empty ones too low, so the real gap may be much wider than r²SCAN's.", "With spin–orbit coupling a gap in r²SCAN+rVV10 is usually too narrow, so it needn't be nearer the real one than the gap without."], "caution": "Some of these results are doubtful; see the notes after them.", "values": {"magnetic_order": "ferromagnetic", "kind_of_order_is_decided_in_this_method": false, "net_moment_μB_per_formula_unit": 1.0, "magnetisation_T": 0.029, "site_moments_μB": {"Pa": 0.89}, "with_spin_orbit": {"sizes_of_spin_moments_μB": {"Pa": 0.8}, "net_spin_moment_μB_per_formula_unit": 0.93}, "without_it_on_the_same_k_points": {"sizes_of_spin_moments_μB": {"Pa": 0.89}, "net_spin_moment_μB_per_formula_unit": 1.0}, "list_of_orders": [{"order": "spins opposed in 1/3 of the Pa–Pa pairs at 8.10 Å", "energy_meV_per_magnetic_atom": -0.2}, {"order": "spins opposed in 2/3 of the Pa–Pa pairs at 8.10 Å", "energy_meV_per_magnetic_atom": -0.1}, {"order": "parallel spins", "energy_meV_per_magnetic_atom": 0}, {"order": "spins opposed in all of the Pa–Pa pairs at 8.10 Å", "energy_meV_per_magnetic_atom": 0.0}]}, "structure": {"cell": {"a": 8.401, "c": 19.48}, "sites": [["Na", "9d", 0.5, 0, 0.5], ["La", "9e", 0.5, 0, 0], ["Pa", "3a", 0, 0, 0], ["S", "6c", 0, 0, 0.2538], ["S", "18h", 0.1582, 0.8418, 0.0765]], "relaxed_in": "r²SCAN+rVV10", "starting_structure": "a calculated one from the Alexandria database"}, "ground_state": {"method": "r²SCAN+rVV10", "program": "dft", "energy_above_hull_meV_per_atom": 50}, "notes_on_the_results": {"notes": ["By their coarse meshes of k-points, the list's energies can be several meV off.", "The magnetic order is undecided, since the lowest states are too close to rank with confidence. One of them has opposed spins and no net moment, and the values are for another. The spins lie 8.1 Å or more apart and hardly couple, so they would be paramagnetic at all but the lowest temperatures.", "No state is clearly lower than this one, of those found from five collinear starts. The list's distances and energies, per Pa, are from rougher runs with fewer k-points, on the structure relaxed from parallel spins. With the full k-points, and relaxed only where that promised a gain, the best other state lies 0.2 meV per Pa lower. That is so slight that parallel spins are shown by convention. The gap depends on the order: in r²SCAN+rVV10 and on the same k-points, another state, with opposed spins and no net moment, has a gap that is 0.06 eV wider. The list leaves out the state without moments, which lies at +433."]}}